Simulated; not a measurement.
{"material": "amorphous SiO₂/largely crystalline HfO₂ with an oxide layer of Li", "family": "dipole layers between amorphous silica and largely crystalline hafnia", "design": {"dopant": "Li", "codopant": null, "share": 50}, "added_cations_1e14_per_cm2": {"Li": 7.26}, "method": "Learned potentials made this structure. NEP89 quenched the two films, and PET-MAD relaxed them, and then, with every mass set to 25 u, melted the middle of the stack at 5000 K, held it at 3200 K for 4.5 ps, cooled it to 1400 K in 9 ps and then to 100 K, and relaxed it. r²SCAN at 500 eV (PAW, Γ point, dipole correction) then relaxed it for up to 12 steps, towards 0.12 eV/Å. Atoms tagged 0 stayed where the potentials put them, and those tagged 2 moved as one body. The undoped stacks' and crystalline oxides' values were calculated beforehand in the DFT code, with the same PAW files. A threshold shift is the vacuum step of a blank, which is the same stack with a layer of HfO₂, less this stack's.", "check_against_measurements": "This method missed its check: for six elements, differences between mean shifts were 0.32 V off, where 0.25 was allowed and predicting no change gives 0.44. That supports a large change's direction, and not its size. The other quantities are unchecked. No measured shift was compared for Li.", "limits": "There is no silicon channel, gate metal or fixed charge, and the layer was put at the interface by hand. The potentials have no explicit long-range electrostatics. PET-MAD's energies favour large dipoles more than r²SCAN's do, so it probably exaggerates differences between layers. The slab's free faces can set its gap. The melt's height is fixed by an assumed volume for each oxide, which the added thickness mostly repeats.", "note": "This is one small glass. Its step scatters from glass to glass by 0.6 to 1.2 V, depending on the layer, so only the mean of many is a prediction. A state's shares are as the DFT code divides it among the atoms, and another division would give other shares.", "zero_of_the_shifts": "The blank only adds HfO₂ to HfO₂, which should shift nothing, yet its vacuum step lies 0.26 ± 0.05 V from that of the stack with no layer, for an unknown cause. So the zero of these shifts is unsure by about that much, and those from the blank were mostly more negative than the measured ones.", "threshold_shift_of_all_cells_V": {"mean": -0.852, "standard_error": 0.079, "cells": 126, "mean_from_the_stack_with_no_layer": -0.586}, "r2SCAN": {"vacuum_step_hafnia_less_silica_eV": -0.926, "slab_gap_eV": 4.218, "highest_filled_state_shares": {"O": 0.93, "Si": 0.04, "Hf": 0.0, "Li": 0.02}, "lowest_empty_state_shares": {"O": 0.39, "Si": 0.0, "Hf": 0.6, "Li": 0.0}, "threshold_shift_V": -1.018, "largest_force_left_eV_per_angstrom": 0.099, "dopants": {"Li": {"effective_coordination_number": 2.83, "oxygen_bond_angstrom": 1.932, "share_of_its_oxygens_on_Si": 0.39, "share_of_its_oxygens_on_Hf": 0.78}}, "Si_O_Si_bridges": 42, "oxygens_on_one_Si": 12, "O_O_bonds": 0}, "structure_from_the_learned_potentials": {"cell_angstrom": [10.5, 10.5, 28.0], "elements": "O O O O O Si Si O Si Si Si Si O O O O O O Si O O O Si O Si Si O Si Si O O O O O O Si O O O O Si O O O O Si Si Si O O O Si Si Si O O O O O O O Si O O O Si O O Si Si O O Hf Hf O Hf Hf O Hf O O O O O Hf O O O O Hf O O Hf Hf Hf Hf Hf O Hf O O Hf Hf O O O O O O O O Hf O O Hf O Hf O O O O O Hf O O Hf O O O O O Hf O O O O Hf O Hf O O O Hf O O Li Li Li Li Li Li O O Li Li O", "tags": "111000101010110100111100010011000101110011101011010100111101110001110000212121122211121111122121111122212111222222222221211111122122211121121222111111111111", "positions_angstrom": [[7.182, 0.682, 9.896], [1.174, 7.904, 9.949], [0.99, 1.674, 14.886], [3.056, 2.138, 5.582], [9.836, 2.84, 7.875], [6.588, 8.017, 8.832], [8.246, 7.779, 11.109], [6.633, 6.939, 7.628], [2.713, 8.233, 9.606], [5.746, 5.693, 7.14], [6.638, 7.532, 13.657], [9.728, 3.36, 6.32], [8.761, 9.354, 10.908], [3.83, 9.9, 13.193], [7.892, 8.933, 8.677], [2.721, 7.711, 13.499], [4.562, 0.267, 6.749], [6.863, 2.815, 7.815], [8.469, 4.316, 15.213], [1.947, 3.366, 11.34], [4.961, 0.954, 11.533], [6.772, 7.434, 10.338], [1.737, 2.535, 6.416], [1.404, 1.349, 7.492], [3.181, 6.99, 6.995], [0.418, 6.468, 10.21], [0.522, 5.616, 8.824], [4.098, 9.515, 7.616], [8.685, 2.341, 12.997], [5.305, 7.703, 12.718], [2.936, 9.624, 8.768], [5.341, 8.984, 8.505], [10.031, 4.957, 6.446], [10.143, 2.248, 12.229], [1.696, 6.51, 6.594], [1.044, 2.059, 11.422], [3.565, 8.339, 10.972], [3.664, 5.375, 11.761], [3.284, 7.019, 8.63], [5.412, 4.876, 8.501], [3.69, 0.91, 12.558], [0.592, 1.57, 9.962], [9.226, 5.72, 15.355], [1.871, 3.975, 7.184], [3.759, 1.997, 13.724], [6.883, 3.196, 6.22], [7.565, 9.347, 15.742], [2.259, 4.797, 12.108], [3.531, 8.483, 6.493], [9.131, 9.743, 15.931], [0.426, 2.668, 5.46], [3.839, 8.374, 12.56], [5.512, 3.273, 8.615], [0.095, 1.511, 8.447], [9.358, 6.796, 10.492], [7.888, 7.31, 12.615], [1.01, 5.746, 11.525], [9.444, 3.281, 16.011], [6.562, 4.777, 6.091], [2.081, 0.897, 12.043], [7.409, 2.085, 12.024], [8.416, 10.198, 9.484], [9.449, 0.382, 8.35], [4.343, 6.039, 6.415], [8.344, 2.953, 5.612], [6.334, 1.616, 10.935], [5.719, 2.891, 10.146], [6.345, 6.404, 14.752], [0.892, 5.282, 7.286], [4.426, 1.811, 6.373], [4.299, 2.592, 7.796], [5.72, 2.302, 5.525], [7.528, 1.81, 22.11], [0.761, 2.967, 18.405], [2.275, 0.667, 22.529], [2.558, 5.585, 17.186], [4.028, 1.817, 22.11], [5.704, 9.606, 18.929], [9.669, 1.311, 15.911], [2.272, 5.921, 22.537], [0.525, 3.07, 20.531], [9.275, 8.36, 22.479], [2.514, 6.99, 18.547], [1.422, 9.663, 15.757], [4.178, 2.96, 18.33], [5.78, 0.667, 22.533], [7.671, 5.618, 17.813], [4.226, 4.432, 16.779], [2.48, 1.855, 18.747], [7.16, 0.346, 18.277], [8.427, 3.816, 13.65], [0.523, 5.596, 20.723], [4.023, 7.071, 22.107], [2.346, 0.322, 17.308], [9.276, 9.728, 21.001], [5.89, 5.834, 16.659], [7.842, 7.539, 18.55], [5.726, 4.318, 18.896], [7.533, 3.554, 18.209], [9.738, 7.272, 17.994], [9.273, 5.919, 22.54], [0.525, 1.813, 22.11], [5.777, 9.732, 21.004], [7.315, 8.058, 16.686], [5.775, 5.923, 22.537], [2.457, 9.626, 18.862], [1.387, 6.696, 15.9], [2.305, 4.354, 18.889], [7.528, 0.345, 20.712], [5.775, 3.109, 22.484], [9.276, 3.105, 22.493], [2.274, 9.734, 21.001], [2.272, 8.362, 22.473], [0.524, 8.322, 20.52], [7.526, 7.068, 22.109], [0.524, 0.349, 20.715], [9.275, 4.478, 21.018], [7.535, 3.068, 20.531], [5.772, 8.363, 22.479], [8.707, 9.602, 18.822], [4.026, 8.323, 20.521], [0.45, 1.122, 17.522], [2.467, 2.908, 15.016], [5.699, 7.006, 18.382], [7.036, 4.065, 16.071], [2.652, 8.152, 15.423], [6.983, 8.991, 14.284], [7.53, 8.317, 20.523], [4.024, 5.595, 20.724], [3.85, 9.462, 16.643], [4.029, 0.349, 20.717], [5.775, 4.483, 21.015], [2.277, 3.108, 22.485], [5.916, 1.944, 18.32], [9.482, 4.083, 18.835], [6.686, 0.074, 16.335], [0.524, 7.07, 22.107], [8.458, 1.767, 17.704], [4.107, 8.248, 18.37], [9.274, 0.662, 22.531], [3.582, 1.804, 16.486], [7.527, 5.595, 20.723], [2.272, 4.481, 21.014], [4.027, 3.07, 20.528], [4.018, 6.934, 16.411], [0.526, 5.457, 14.62], [9.5, 5.51, 17.37], [0.72, 7.13, 19.131], [9.878, 7.326, 16.03], [1.173, 0.075, 13.937], [4.916, 0.494, 15.846], [1.46, 3.876, 16.611], [8.727, 1.227, 14.14], [5.101, 6.184, 11.164], [10.091, 9.226, 17.666], [1.97, 4.448, 13.726]]}, "structure_after_r2SCAN": {"cell_angstrom": [10.5, 10.5, 28.0], "elements": "O O O O O Si Si O Si Si Si Si O O O O O O Si O O O Si O Si Si O Si Si O O O O O O Si O O O O Si O O O O Si Si Si O O O Si Si Si O O O O O O O Si O O O Si O O Si Si O O Hf Hf O Hf Hf O Hf O O O O O Hf O O O O Hf O O Hf Hf Hf Hf Hf O Hf O O Hf Hf O O O O O O O O Hf O O Hf O Hf O O O O O Hf O O Hf O O O O O Hf O O O O Hf O Hf O O O Hf O O Li Li Li Li Li Li O O Li Li O", "tags": "111000101010110100111100010011000101110011101011010100111101110001110000212121122211121111122121111122212111222222222221211111122122211121121222111111111111", "positions_angstrom": [[7.231, 0.712, 9.881], [1.198, 7.923, 9.949], [1.301, 1.78, 14.828], [3.056, 2.138, 5.582], [9.836, 2.84, 7.875], [6.588, 8.017, 8.832], [8.292, 7.797, 11.072], [6.633, 6.939, 7.628], [2.739, 8.237, 9.612], [5.746, 5.693, 7.14], [6.766, 7.687, 13.637], [9.728, 3.36, 6.32], [8.798, 9.368, 10.878], [3.825, 9.96, 13.178], [7.892, 8.933, 8.677], [2.845, 7.726, 13.493], [4.562, 0.267, 6.749], [6.863, 2.815, 7.815], [8.709, 4.527, 15.091], [2.092, 3.461, 11.198], [5.116, 0.924, 11.548], [6.803, 7.429, 10.331], [1.737, 2.535, 6.416], [1.404, 1.349, 7.492], [3.181, 6.99, 6.995], [0.45, 6.485, 10.197], [0.522, 5.616, 8.824], [4.098, 9.515, 7.616], [8.82, 2.535, 12.92], [5.418, 7.854, 12.71], [2.936, 9.624, 8.768], [5.341, 8.984, 8.505], [10.031, 4.957, 6.446], [10.283, 2.483, 12.159], [1.696, 6.51, 6.594], [1.161, 2.174, 11.356], [3.61, 8.407, 10.957], [3.754, 5.517, 11.649], [3.284, 7.019, 8.63], [5.412, 4.876, 8.501], [3.808, 0.975, 12.521], [0.631, 1.585, 9.95], [9.456, 5.938, 15.224], [1.871, 3.975, 7.184], [3.971, 2.077, 13.657], [6.883, 3.196, 6.22], [7.804, 9.561, 15.632], [2.38, 4.876, 12.012], [3.531, 8.483, 6.493], [9.373, 9.955, 15.779], [0.426, 2.668, 5.46], [3.912, 8.426, 12.534], [5.512, 3.273, 8.615], [0.095, 1.511, 8.447], [9.387, 6.803, 10.459], [7.975, 7.37, 12.587], [1.072, 5.78, 11.5], [9.778, 3.498, 15.766], [6.562, 4.777, 6.091], [2.212, 1.031, 11.989], [7.548, 2.213, 11.945], [8.429, 10.201, 9.472], [9.449, 0.382, 8.35], [4.343, 6.039, 6.415], [8.344, 2.953, 5.612], [6.435, 1.666, 10.932], [5.729, 2.896, 10.144], [6.515, 6.565, 14.732], [0.892, 5.282, 7.286], [4.426, 1.811, 6.373], [4.299, 2.592, 7.796], [5.72, 2.302, 5.525], [7.86, 2.052, 22.024], [1.077, 3.162, 18.334], [2.608, 0.909, 22.443], [2.855, 5.775, 17.152], [4.36, 2.059, 22.024], [6.033, 9.82, 18.833], [9.935, 1.529, 15.803], [2.605, 6.162, 22.451], [0.857, 3.312, 20.445], [9.608, 8.602, 22.393], [2.82, 7.208, 18.49], [1.63, 9.768, 15.775], [4.493, 3.143, 18.265], [6.112, 0.908, 22.447], [7.982, 5.838, 17.75], [4.509, 4.608, 16.718], [2.785, 2.048, 18.67], [7.468, 0.566, 18.158], [8.519, 4.02, 13.534], [0.855, 5.838, 20.637], [4.355, 7.312, 22.021], [2.623, 0.516, 17.234], [9.608, 9.97, 20.915], [6.152, 5.997, 16.661], [8.133, 7.775, 18.464], [6.025, 4.562, 18.785], [7.853, 3.782, 18.157], [10.028, 7.503, 17.896], [9.605, 6.16, 22.454], [0.857, 2.055, 22.024], [6.109, 9.973, 20.918], [7.594, 8.291, 16.609], [6.107, 6.164, 22.451], [2.788, 9.85, 18.79], [1.651, 6.831, 15.876], [2.62, 4.551, 18.819], [7.86, 0.587, 20.626], [6.107, 3.351, 22.398], [9.608, 3.347, 22.407], [2.607, 9.976, 20.915], [2.604, 8.604, 22.387], [0.857, 8.564, 20.434], [7.858, 7.309, 22.023], [0.857, 0.59, 20.629], [9.607, 4.719, 20.932], [7.867, 3.31, 20.445], [6.104, 8.605, 22.393], [9.028, 9.856, 18.714], [4.358, 8.564, 20.435], [0.728, 1.347, 17.437], [2.734, 3.056, 14.96], [6.005, 7.224, 18.329], [7.34, 4.255, 16.035], [2.889, 8.302, 15.392], [7.155, 9.159, 14.207], [7.862, 8.559, 20.437], [4.356, 5.837, 20.638], [4.114, 9.66, 16.542], [4.361, 0.59, 20.631], [6.108, 4.725, 20.929], [2.609, 3.35, 22.399], [6.234, 2.155, 18.318], [9.808, 4.294, 18.733], [6.942, 0.298, 16.228], [0.856, 7.311, 22.021], [8.731, 2.021, 17.533], [4.414, 8.47, 18.291], [9.606, 0.904, 22.445], [3.882, 1.984, 16.416], [7.859, 5.836, 20.637], [2.605, 4.723, 20.928], [4.359, 3.312, 20.442], [4.295, 7.128, 16.378], [0.798, 5.558, 14.634], [9.792, 5.732, 17.285], [1.025, 7.409, 19.029], [10.155, 7.53, 15.913], [1.464, 0.147, 13.972], [5.175, 0.699, 15.727], [1.765, 4.048, 16.537], [8.914, 1.434, 14.069], [5.317, 6.194, 11.26], [10.368, 9.446, 17.503], [2.16, 4.514, 13.625]]}, "run_times": ["melt and quench of 2 cells with the learned potential PET-MAD, 64 runs (156 atoms): 1,979 to 5,468 s each on 4 vCPUs (AMD EPYC, Intel Xeon).", "r²SCAN relaxation, 126 runs (156 atoms): 79 to 797 s each on 16 vCPUs (AMD EPYC, Intel Xeon).", "HSE06 single point, 4 runs (156 atoms): 360 to 636 s each on 16 vCPUs (AMD EPYC, Intel Xeon)."]}